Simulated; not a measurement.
{"formula": "SrMnSbF", "space_group": "P4/nmm", "property": "vacancy", "of": {"defect": "Mn vacancy", "charge": 0}, "method": {"name": "r²SCAN supercell, relaxed in a fixed cell", "program": "dft", "known_error": "In 25 pure metals the vacancy's energy was 0.3 eV from the measured one on average and up to 1.1 eV off, and five vacancies other than O's in compounds with a gap were 0.2 to 1.1 eV too low; no alloy or metallic compound was checked, and of magnetic compounds only two oxides, whose O vacancies were 0.3 and 0.9 eV too high."}, "notes": ["It is in an antiferromagnetic supercell of 64 atoms that repeats every 12.2 Å.", "In the compound the chemical potential of Mn is at most its element's, and wherever it is lower, the vacancy costs less by as much.", "This functional tends to spread holes that may really be localised, with a distortion and a deep level, and no starting structure was made to localise a single one.", "Only the neutral defect was calculated, though in a crystal with a gap a charged one may cost less.", "The values leave out spin–orbit coupling.", "The remaining notes are on the crystal's structure and ground state.", "r²SCAN can choose the wrong magnetic order, or give one to a crystal that really has none."], "caution": "Some of these results are doubtful; see the notes after them.", "structure": {"origin_choice": 2, "cell": {"a": 4.319, "c": 9.483}, "sites": [["Sr", "2c", 0.25, 0.25, 0.3639], ["Mn", "2a", 0.75, 0.25, 0], ["Sb", "2c", 0.25, 0.25, 0.8222], ["F", "2b", 0.75, 0.25, 0.5]], "relaxed_in": "r²SCAN", "starting_structure": "a calculated one from the Materials Project"}, "values": {"formation_energy_with_its_atom_put_in_its_element_eV": 1.96, "the_same_with_no_atom_moved_eV": 2.06, "element_as": "antiferromagnetic δ-Mn (space group Im-3m, lower in r²SCAN than its usual form)", "change_of_net_moment_muB": null}, "ground_state": {"method": "r²SCAN", "program": "dft", "energy_above_hull_meV_per_atom": 0, "magnetic_order": "antiferromagnetic"}, "notes_on_the_results": {"notes": ["Relaxing moves the nearest atoms: 4 Sb by 0.01 Å inwards; 4 Mn by 0.05 Å inwards.", "It has a net moment of 3.94 μB. This cell's electrons don't divide between the spins in whole numbers, as a lone defect's would, so its moment is unsure. The crystal's gap in r²SCAN is 0.89 eV, and the vacancy leaves 2.0 holes in the valence band or near it. Electrons or holes crowd the band of so small a cell, and an estimate of that, 0.04 eV, has been taken off the energy.", "A learned potential (PET-OMat) gave DFT its first guess, and found no other low minimum by pushing the atoms around this vacancy. Three further starting structures for DFT had a new bond between two of the vacancy's anions, or one anion moved into the empty site. Those gave no clearly lower form.", "The remaining notes are on the crystal's structure and ground state.", "Without a U, the gap in r²SCAN of a compound with moments on an open d shell can be several times too narrow."]}, "run_times": {"this_property": ["The learned potential PET-OMat, relaxations of a supercell with a vacancy (63 atoms, 1 defect position): 42 s on 16 vCPUs (Intel Xeon).", "r²SCAN relaxation in a fixed cell, 5 runs (2×2×2 k-mesh, spin-polarised): from 50 s (64 atoms, 4 steps) to 3.9 min (63 atoms, 18 steps) on 16 vCPUs (AMD EPYC), summing to 9.4 min.", "r²SCAN single point, 6 runs (63 atoms, spin-polarised): from 30 s (2×2×2 k-mesh) to 69 s (3×3×3 k-mesh) on 16 vCPUs (AMD EPYC), summing to 4.5 min.", "r²SCAN single point (8 atoms, 64 k-points, spin-polarised): 9 s on 4 vCPUs (AMD EPYC).", "Together these used 3.9 vCPU-hours.", "Its runs, timed or not, include those on the perfect crystal, but not any shared ones behind its element's energy."]}}